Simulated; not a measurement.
{"formula": "LaIn3", "space_group": "Pm-3m", "property": "relaxed structure and ground state", "method": {"name": "PBE", "program": "dft", "in_general": "The crystal is relaxed with density functional theory in a plane-wave PAW code, using PBE, a GGA functional, with spin. DFT starts from a learned potential's guess (PET-MAD or PET-OMat) where that lies near the starting structure, and from the starting structure too where the guess goes far. A few collinear magnetic orders are tried wherever a moment survives, and the relaxation keeps the starting symmetry unless such an order lowers it. All this is at 0 K, for perfectly ordered crystals, without zero-point energy, spin–orbit coupling, a Hubbard U or long-range dispersion forces."}, "values": {"volume_Å3_per_atom": 27.59, "density_g_per_cm3": 7.27, "formation_energy_eV_per_atom": -0.487, "band_gap_eV": 0.0, "magnetic_order": "none"}, "structure": {"cell": {"a": 4.797}, "sites": [["La", "1a", 0, 0, 0], ["In", "3c", 0, 0.5, 0.5]], "relaxed_in": "PBE", "starting_structure": "a calculated one from the Materials Project", "before_relaxation": {"space_group": "Pm-3m", "cell": {"a": 4.774}, "sites": [["La", "1a", 0, 0, 0], ["In", "3c", 0, 0.5, 0.5]]}}, "notes_on_the_results": {"notes": ["Relaxed LaIn₃: space group Pm-3m, 4 atoms in the primitive cell, 27.59 Å³ per atom, 7.27 g/cm³", "Neighbours: La has 12 In at 3.39 Å [cuboctahedron]. In has 4 La at 3.39 Å and 8 In at 3.39 Å [cuboctahedron].", "Formation energy: −0.487 eV per atom, from double hcp La (space group P6_3/mmc) and tetragonal In (space group I4/mmm).", "Magnetism: no moments. No lower state came from starting with parallel or opposed spins.", "Band gap (PBE): none, so it is a metal. The density of states at the Fermi level, averaged over about 0.1 eV, is 0.62 per eV per atom."]}, "run_times": {"this_calculation": ["PBE single point, 8 runs: from 3 s (4 atoms, 500 k-points, spin-polarised, light settings) to 11 s (8 atoms, 216 k-points, spin-polarised, light settings) on 4 vCPUs, summing to 49 s.", "PBE relaxation, 2 runs (4 atoms, 4 steps): 5 s (500 k-points) and 10 s (2,048 k-points) on 4 vCPUs.", "PBE single point with band energies (4 atoms, 500 k-points, bands at 85 k-points): 6 s on 4 vCPUs (Intel Xeon).", "Together these used 4.7 vCPU-minutes."]}}